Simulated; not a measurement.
{"formula": "NaSi17", "space_group": "Fd-3m", "property": "Bader charges", "method": {"name": "r²SCAN, with Bader's analysis of the density", "program": "our DFT code", "known_error": "In our tests on over 100 crystals, our DFT code's and VASP's mean charges of an element differed by 0.01 e in the median, and by about 0.3 e at most, in perchlorates, where our DFT code's match a calculation with all the electrons."}, "notes": ["Sites are numbered by element in the order of the structure's list, and are given only where an element's atoms differ by 0.05 e or more.", "A Bader charge is not an oxidation state: in a salt it's usually smaller, and in an alloy it also counts how the atoms share the space.", "Our own script averages the atoms' charges, and gives any maximum of the density on a bond between two like atoms of a non-metal or metalloid to those atoms.", "Electrons between the atoms, as in an electride, count as an atom's unless the density has a maximum there."], "values": {"mean_charges_e": {"Na": 0.86, "Si": -0.05}, "charges_of_unlike_sites_e": {"Si1": 0.0, "Si2": -0.03, "Si3": -0.06}, "mean_basin_volumes_Å3": {"Na": 14.2, "Si": 22.1}}, "structure": {"origin_choice": 2, "cell": {"a": 14.663}, "sites": [["Na", "8a", 0.125, 0.125, 0.125], ["Si", "8b", 0.375, 0.375, 0.375], ["Si", "32e", 0.2828, 0.2828, 0.2828], ["Si", "96g", 0.0672, 0.0672, 0.8708]], "relaxed_in": "r²SCAN", "starting_structure": "a calculated one from the Open Quantum Materials Database"}, "ground_state": {"method": "r²SCAN", "program": "our DFT code", "energy_above_hull_meV_per_atom": 63, "magnetic_order": "none"}, "notes_on_the_results": {"notes": ["The remaining notes are on the crystal's structure and ground state.", "The ground state's Fermi level lies about 0.3 eV above a gap of about 1.2 eV, with 2 electrons between them for every 36 atoms."]}, "run_times": {"this_property": ["Our DFT code, r²SCAN single point with Bader charges (36 atoms, 5×5×5 k-mesh): 20 s on 16 vCPUs (Intel Xeon)."]}}